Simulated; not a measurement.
{"formula": "Tl3ScS3", "space_group": "P2_1/m", "property": "refractive index and optical absorption", "method": {"name": "r²SCAN+rVV10 by independent particles, moved to HSE06's gap, without excitons, local fields, phonons or spin–orbit coupling", "program": "dft", "known_error": "In our tests on 54 crystals with direct gaps over 1.2 eV, it missed the refractive index measured below the gap by 3% on average, while Abbe numbers were about a quarter too high, and absorption near the edge was often only half the measured."}, "notes": ["If p, d or f levels of Tl form a band edge, spin–orbit coupling mixes them, which can brighten a weak or forbidden transition, though not one that parity forbids.", "The onsets share the error of HSE06's gap. In our tests on 150 semiconductors to which it gave 1 to 4 eV, HSE06 missed the measured gap by 0.3 eV on average, and was up to about 1 eV too narrow in ionic ones.", "Coordinates of k are in the reciprocal axes of the conventional cell.", "The remaining notes are on the crystal's structure and ground state.", "Without spin–orbit coupling, a narrow gap in r²SCAN+rVV10 of a compound of Sb, Te, Hg or Tl can be too wide as well as too narrow."], "caution": "Some of these results are doubtful; see the notes after them.", "values": {"refractive_index_at_long_wavelengths": 2.92, "electronic_permittivity": 8.55, "refractive_index_at_589_nm": 3.38, "refractive_index_at_589_nm_by_polarisation": {"along b": 3.32, "at 41° from c": 3.33, "at 44° from a": 3.49}, "birefringence_at_long_wavelengths": 0.106, "birefringence_at_589_nm": 0.166, "abbe_number": null, "onset_of_direct_absorption_at_1_per_μm_eV": 2.43, "onset_above_band_gap_eV": 1.27, "onset_of_direct_absorption_at_10_per_μm_eV": 2.58, "direct_absorption_at_589_nm_per_μm": 0.061, "efficiency_of_an_ideal_solar_cell_0.5_μm_thick_by_direct_absorption_percent": 5.8}, "structure": {"cell": {"a": 8.428, "b": 3.839, "c": 11.313, "beta": 93.29}, "sites": [["Tl", "2e", 0.1118, 0.25, 0.3533], ["Tl", "2e", 0.1576, 0.25, 0.8624], ["Tl", "2e", 0.6603, 0.25, 0.8786], ["Sc", "2e", 0.6112, 0.25, 0.3851], ["S", "2e", 0.1785, 0.25, 0.6055], ["S", "2e", 0.5981, 0.25, 0.6125], ["S", "2e", 0.5911, 0.25, 0.156]], "relaxed_in": "r²SCAN+rVV10", "starting_structure": "a calculated one from the Alexandria database"}, "ground_state": {"method": "r²SCAN+rVV10", "program": "dft", "energy_above_hull_meV_per_atom": 0, "magnetic_order": "none"}, "notes_on_the_results": {"notes": ["Every transition is moved up by 0.31 eV, which makes the least direct gap 2.05 eV, as in HSE06. The band gap in HSE06 is 1.17 eV, and without phonons nothing is absorbed between the two.", "The transition across r²SCAN+rVV10's least direct gap, at the zone-boundary point k = (0.5, 0, −0.5), is weak: its Kane energy 2|p|²/m is 0.18 eV, as a mean over polarisations. The first transition at that point whose mean Kane energy is 1 eV or more lies 1.04 eV higher.", "Direct absorption that is under 1 per μm, but can still matter in a thick piece, begins at the least direct gap of 2.05 eV.", "The polarisations' onsets lie close together: their spread, from where one reaches 1 per μm to where all do, is 0.03 eV.", "Up to 9 eV, the mean ε₂, smoothed by 0.1 eV, has a peak of 14 at 3.7 eV.", "Light of 589 nm lies above the direct gap, so the index there is the real part of a complex one, which we haven't tested and which can change fast with the wavelength. The mean index rises by 0.7536 from 656 to 486 nm, for an Abbe number of 3.2, which doesn't count, since the crystal absorbs at or near those wavelengths.", "Sunlight (AM1.5G) offers 41.6 mA/cm² above the band gap of 1.17 eV, of which a film 500 nm thick on a mirror, with no reflection at its front, absorbs 7.7 by direct transitions. With only the radiative loss of a perfect absorber with that gap, a film's efficiency would be 5.8%. With so indirect a gap a real film also absorbs with a phonon's help, as silicon does, and could be far more efficient.", "Spin–orbit coupling, which is left out, narrows the least direct gap by 0.19 eV, and may move the onsets by as much. The absorption at 589 nm could then be much stronger."]}, "run_times": {"this_property": ["HSE06 single point with band energies (14 atoms, 48 k-points, bands at 5 k-points): 20 s on 16 vCPUs (AMD EPYC).", "r²SCAN+rVV10 single point with independent-particle optics (14 atoms, 48 k-points, 24-point k-mesh for the optics, 145 bands, k·p interpolation between the k-points): 2.0 min on 4 vCPUs (Intel Xeon).", "r²SCAN+rVV10 single point with independent-particle optics (14 atoms, 48 k-points, 1 k-point for the optics, 36 empty bands): 68 s on 4 vCPUs (Intel Xeon).", "Together these used 18 vCPU-minutes."]}}